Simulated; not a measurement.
{"formula": "AgHg2I", "space_group": "R3m", "property": "relaxed structure and formation energy", "method": {"name": "r²SCAN+rVV10", "program": "our DFT code"}, "notes": ["A learned potential took the relaxation's first steps, and DFT finished it. No distortion of lower symmetry was looked for, except any that an order of spins or orbitals brings, so the crystal may be unstable against one.", "The values with spin–orbit coupling rest on a further run, with no atom moved. All the others leave it out. In our tests on six compounds, our DFT code and VASP differed by 0.01 eV per atom on average in the coupling's effect on the formation energy.", "The hull is built from a list of measured and predicted phases of these elements, in the same method. Most of those were relaxed by a learned potential and then loosely by DFT, which in a few left the potential's cell as it was.", "In our tests the cohesive energies of 22 transition metals missed by 0.4 eV per atom on average, and a compound carries its elements' errors in proportion.", "A label such as Hg1 counts that element's sites, in the structure's order.", "The formation energy is relative to fcc Ag, solid Hg and solid I₂.", "Its two gaps alone don't show whether spin–orbit coupling has inverted the bands.", "r²SCAN+rVV10 puts Cu's and Ag's filled d levels too high, so such a compound's gap is typically 0.6 to 1.1 eV too narrow, and can close.", "With spin–orbit coupling a gap in r²SCAN+rVV10 is usually too narrow, unless the bands are inverted, so it needn't be nearer the real one than the gap without."], "caution": "Some of these results are doubtful; see the notes after them.", "values": {"formation_energy_eV_per_atom": -0.03, "energy_above_hull_meV_per_atom": 120, "cohesive_energy_eV_per_atom": 1.56, "band_gap_eV": 0.49, "gap_is_direct": false, "least_direct_gap_eV": 0.55, "density_g_per_cm3": 7.73, "volume_Å3_per_atom": 34.14, "magnetic_order": "none", "formation_energy_with_spin_orbit_eV_per_atom": -0.007, "band_gap_with_spin_orbit_eV": 0.29, "least_direct_gap_with_spin_orbit_eV": 0.51, "dimensions_of_bonding": 3, "is_polar": true, "nearest_neighbours_Å": {"Ag–Hg": 2.82, "Ag–I": 2.83}, "neighbours": {"Ag": "2 Hg at 2.82 and 2.88 Å and 3 I at 2.83 Å [AgI₃, with angles of 119°]", "Hg1": "1 Ag at 2.82 Å and 3 Hg at 2.96 Å", "Hg2": "1 Ag at 2.88 Å and 3 Hg at 2.96 Å", "I": "3 Ag at 2.83 Å [IAg₃ trigonal plane]"}, "lowest_mixture_of_other_formulas": [{"formula": "HgI", "space_group": "I4/mmm", "share_of_atoms": 0.5, "formation_energy_eV_per_atom": -0.295, "structure_is_from": "the Materials Project"}, {"formula": "Ag3Hg", "space_group": "Pm-3m", "share_of_atoms": 0.333, "formation_energy_eV_per_atom": -0.008, "structure_is_from": "the Materials Project"}, {"formula": "Hg", "share_of_atoms": 0.167}], "energy_above_that_mixture_meV_per_atom": 120}, "structure": {"cell": {"a": 4.897, "c": 19.727}, "sites": [["Ag", "3a", 0, 0, 0], ["Hg", "3a", 0, 0, 0.143], ["Hg", "3a", 0, 0, 0.8538], ["I", "3a", 0, 0, 0.6564]], "relaxed_in": "r²SCAN+rVV10", "before_relaxation": {"source": "a calculated one from the Alexandria database", "space_group": "R3m", "cell": {"a": 4.927, "c": 21.835}, "sites": [["Ag", "3a", 0, 0, 0], ["Hg", "3a", 0, 0, 0.1346], ["Hg", "3a", 0, 0, 0.8632], ["I", "3a", 0, 0, 0.6624]]}}, "notes_on_the_results": {"notes": ["With a gap as narrow as this crystal's, r²SCAN+rVV10 can put the wrong valley lowest, as it does in Ge.", "Through its 3 I, Ag shares corners with 6 Ag (Ag–I–Ag 119°). That count leaves out Hg.", "Another structure of this formula, one from Alexandria in space group Cm, lies 52 meV per atom below the crystal. That structure has a formation energy of −0.082 eV per atom and 30.5 Å³ per atom, and is listed with 8 atoms in its primitive cell. On its own mesh of k-points, that structure's gap is zero in r²SCAN+rVV10.", "No moments survive from a start with parallel spins.", "The band gap is indirect, from Γ to a point near k = (0.32, 0.32, 0). The least direct gap lies at Γ. Here k is in the reciprocal axes of the conventional cell."], "on_the_method": {"known_error": "On compounds with a large volume per atom in our tests, it missed measured formation enthalpies by 0.06 eV per atom and volumes by 1.7% on average. Its competing phases and elements may have used any of our builds. Put on one zero, their energies agreed within 0.13 meV per atom in nine of ten, but about one magnetic run in fifty ended in another state."}}, "run_times": {"relaxation_and_ground_state": ["The learned potential PET-MAD, first guess at the structure, which DFT may not use (4 atoms): 12 s on 4 vCPUs (AMD EPYC).", "Our DFT code, r²SCAN+rVV10 single point, 4 runs (4 atoms): from 7 s (108 k-points) to 71 s (392 k-points) on 4 vCPUs (Intel Xeon), summing to 1.7 min.", "Our DFT code, r²SCAN+rVV10 relaxation, 2 runs (4 atoms, 196 k-points): 10 s (2 steps) and 35 s (7 steps) on 4 vCPUs (Intel Xeon).", "Our DFT code, r²SCAN+rVV10 single point with band energies, 2 runs (4 atoms, 196 k-points): 14 s (bands at 11 k-points) and 32 s (bands at 98 k-points) on 4 vCPUs (Intel Xeon).", "Our DFT code, r²SCAN+rVV10+SOC single point with band energies (4 atoms, 108 k-points, bands at 9 k-points): 17 s on 4 vCPUs (Intel Xeon).", "Our DFT code, r²SCAN+rVV10+SOC single point with band energies (4 atoms, 108 k-points, with a search for the band edges over many further k-points): 8 s on 16 vCPUs (Intel Xeon).", "Together these used 17 vCPU-minutes."]}}